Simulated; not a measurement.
{"formula": "Tl2TiCl5", "space_group": "Pmmm", "property": "electric field gradients and quadrupole couplings", "method": {"name": "r²SCAN+U+rVV10 (U = 1.4 eV on Ti)", "program": "dft", "known_error": "In our tests on 74 crystals, none a known magnet or with a U, 83 quadrupole couplings lay typically 10% from the measured ones, but small ones can be far off, and in four salts with nearly degenerate d orbitals Fe's Mössbauer splittings were mostly 1.6 to 3 times too large."}, "notes": ["The gradients are for atoms at rest. Vzz is the tensor's principal value of largest size. A coupling is the size of eQVzz/h, for the isotope's tabulated quadrupole moment Q (Stone, IAEA, INDC(NDS)-0833, 2021). A site's number counts its element's sites in the structure's order.", "Spin–orbit coupling is left out, which can move the gradients at and beside Tl. In our tests it moved some heavy elements' by next to nothing, and Bi's in Bi₂Se₃ by over half.", "We haven't compared a gradient at Tl1 and Tl2 with measurement, so the known error doesn't cover it.", "The gradients are those of the magnetic state, whose order, uneven filling of the orbitals or slight distortion can give a site a gradient or an asymmetry that the structure's symmetry forbids. Where it makes a site's atoms differ, the largest is given. An NQR line leaves out the hyperfine field of that order, which would split it.", "The remaining notes are on the crystal's structure and ground state.", "In our tests on five chlorides and bromides, the gap in r²SCAN with a U was up to 1.5 eV too narrow.", "r²SCAN+U+rVV10 can choose the wrong magnetic order, or give one to a crystal that really has none.", "A U can give moments to a compound with one d electron that really has none, as it does the metal SrVO₃, and VO₂, whose ions really pair.", "With a U, an order of the d orbitals can distort a crystal far more than it really does."], "caution": "Some of these results are doubtful; see the notes after them.", "values": {"sites": {"Tl1": {"Vzz_1e21_V_per_m2": -4.07, "asymmetry": 0.81}, "Tl2": {"Vzz_1e21_V_per_m2": 4.88, "asymmetry": 0.53}, "Ti": {"Vzz_1e21_V_per_m2": 7.0, "asymmetry": 0.86, "isotope": "49Ti", "quadrupole_coupling_size_MHz": 41.8, "highest_NQR_line_MHz": 8.25}, "Cl1": {"Vzz_1e21_V_per_m2": 9.69, "asymmetry": 0.33, "Vzz_axis": "along a (towards a neighbouring Ti)", "isotope": "35Cl", "quadrupole_coupling_size_MHz": 19.1, "highest_NQR_line_MHz": 9.75}, "Cl2": {"Vzz_1e21_V_per_m2": 4.58, "asymmetry": 0.38, "Vzz_axis": "towards a neighbouring Ti", "isotope": "35Cl", "quadrupole_coupling_size_MHz": 9.05, "highest_NQR_line_MHz": 4.63}}}, "structure": {"cell": {"a": 4.826, "b": 6.893, "c": 6.955}, "sites": [["Tl", "1a", 0, 0, 0], ["Tl", "1g", 0, 0.5, 0.5], ["Ti", "1d", 0.5, 0, 0.5], ["Cl", "1c", 0, 0, 0.5], ["Cl", "4v", 0.5, 0.2448, 0.2533]], "relaxed_in": "r²SCAN+U+rVV10 (U = 1.4 eV on Ti)", "starting_structure": "a calculated one, made by putting other elements into a structure from the Materials Project or the Crystallography Open Database and relaxing it with the learned potential PET-OMat"}, "ground_state": {"method": "r²SCAN+U+rVV10", "program": "dft", "energy_above_hull_meV_per_atom": 35, "magnetic_order": "antiferromagnetic"}, "notes_on_the_results": {"notes": ["By Löwdin's projections, Cl1's p orbital along the axis of Vzz holds 1.72 electrons, and the two across it 1.87 each on average; Cl2's p orbital along the axis of Vzz holds 1.77 electrons, and the two across it 1.84 each on average. These counts move charge from anions to cations, so they compare only between sites with like neighbours, and to about 0.03 electron. In our tests an imbalance of under 0.2 electron followed the gradient poorly.", "Where the asymmetry is near 1, Vzz's sign and axis say little.", "The remaining notes are on the crystal's structure and ground state.", "The crystal's structure is within 0.1 Å of space group P4/mmm.", "The crystal's relaxation began in space group P4/mmm with 8 atoms in the primitive cell, and didn't keep that symmetry.", "The electrons with a U may settle in several states, and this is the lowest that a search found in this cell."]}, "run_times": {"this_property": ["r²SCAN+U+rVV10 single point with electric field gradients (16 atoms, 105 k-points, spin-polarised): 13 s on 16 vCPUs (AMD EPYC).", "r²SCAN+U+rVV10 single point (16 atoms, 105 k-points, spin-polarised): 32 s on 16 vCPUs (Intel Xeon).", "Together these used 12 vCPU-minutes."]}}